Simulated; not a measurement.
{"formula": "CoAm2O4", "space_group": "P-1", "property": "orbital make-up of the electronic states", "method": {"name": "r²SCAN+U (U = 2.3 eV on Co), with Löwdin's projections of the states", "program": "our DFT code", "known_error": "In our tests on eleven compounds of Cr to Ni, VASP's U, which acts on other orbitals than our DFT code's, gave the d states 1 to 9 points more of the valence edge, in one made the lowest empty state another band's, and moved the d states' centre up by up to 0.4 eV and the anion's p down by up to 0.6 in the five where those were compared, while another choice of orbitals often changes a share by 10 to 60% of itself."}, "notes": ["Our DFT code projects the states on free atoms' orbitals, made orthogonal by Löwdin's method, and our own script averages over energy, so counts and shares are approximate.", "A shell's centre is the mean energy of the middle 80% of its filled states, over all its element's atoms, and its marks are the means around their 10% and 90% points. Its count includes its share of the bonds, so a formally empty shell has one too.", "What a shell has below the lowest energy that is counted, as in the 2s bands of N, O and F, is left out, so its count can be short.", "Energies are from the Fermi level, and states are counted down to −12 eV. A shell may have gaps between its marks, so its centre is a mean and needn't be a level. Weight in a distant band can pull a mark far out, and the centre too.", "The U lowers the filled states of the shell that it acts on and raises the empty ones, so these figures depend on its size.", "In reality the 5f states of Am are much changed by spin–orbit coupling and by correlation, which are left out, so their figures are only a rough guide.", "Densities of states are of both spins, and are converged to about 5%, except beside narrow peaks and in dips. Those at the Fermi level are averaged over about 0.1 eV, so beside a steep edge they take in its tail.", "The rest of the states lies in shells that aren't named, such as most elements' outer s, or in no orbital, as between the atoms. Most metals' empty p shells aren't projected on, so their neighbours' counts and shares take in part of that weight.", "The d shell of Am is wide enough to take in part of the neighbours' states, so its weight in the filled states and at the Fermi level can be too high.", "The remaining notes are on the crystal's structure and ground state.", "The crystal's structure is within 0.1 Å of space group C2/m.", "Nearly all the compounds of Am from which the hull is built are copies of like elements' compounds, so a missing competing phase is likelier than usual.", "A partly filled 5f shell has several states in r²SCAN, and a calculation can end in one that is up to 0.1 eV per atom above the lowest, with another gap and another ranking of the magnetic orders. In our tests against measurement, r²SCAN bound trivalent americium too weakly, by about 0.8 eV for each Am atom, and tetravalent by 0.4. So it can make americium divalent where it really isn't.", "The ground state's moments on americium are the spins alone, without the orbital moments that spin–orbit coupling brings. In trivalent americium, the usual kind, the orbital moment cancels the spin, so americium may really have no moment.", "r²SCAN puts the filled 5f levels of americium too high and the empty ones too low, which can close a gap, and then makes its magnetic order unreliable.", "r²SCAN+U can choose the wrong magnetic order, or give one to a crystal that really has none.", "With a U, an order of the d orbitals can distort a crystal far more than it really does."], "caution": "The crystal's structure or ground state is in some doubt; see the notes after the results.", "structure": {"cell": {"a": 3.865, "b": 6.822, "c": 7.583, "alpha": 106.12, "beta": 90.31, "gamma": 106.42}, "sites": [["Co", "1a", 0, 0, 0], ["Co", "1b", 0, 0, 0.5], ["Am", "2i", 0.3528, 0.7038, 0.1739], ["Am", "2i", 0.3626, 0.7297, 0.6794], ["O", "1d", 0.5, 0, 0], ["O", "1f", 0.5, 0, 0.5], ["O", "2i", 0.033, 0.0634, 0.266], ["O", "2i", 0.1711, 0.3618, 0.6324], ["O", "2i", 0.1768, 0.3482, 0.0402]], "relaxed_in": "r²SCAN+U (U = 2.3 eV on Co)", "starting_structure": "a guess, made by putting other elements into another crystal's structure, with its cell estimated from like compounds, by learned potentials and a fit to DFT's volumes"}, "values": {"filled_shells": {"Co 3d": {"electrons_per_atom": 7.2, "centre_eV": -3.68, "lower_mark_eV": -6.7, "upper_mark_eV": -1.2}, "Am 6d": {"electrons_per_atom": 1.2, "centre_eV": -4.51, "lower_mark_eV": -6.3, "upper_mark_eV": -2.1}, "Am 5f": {"electrons_per_atom": 6.3, "centre_eV": -0.94, "lower_mark_eV": -2.5, "upper_mark_eV": -0.4}, "O 2p": {"electrons_per_atom": 4.9, "centre_eV": -4.19, "lower_mark_eV": -6.3, "upper_mark_eV": -2.1}}, "states_at_the_fermi_level_per_eV_per_atom": 0.4, "mean_states_per_eV_per_atom_in_ranges_from_the_fermi_level": {"−1.5 to 0 eV": 1.24, "−0.3 to 0 eV": 0.43, "0 to 0.3 eV": 0.56, "0 to 1.5 eV": 0.2}, "shares_at_the_fermi_level_percent": {"Am 5f": 77, "O 2p": 14, "Co 3d": 4, "Am 6d": 3, "the rest": 2}, "states_at_the_fermi_level_per_eV_per_atom_of_its_element": {"Co 3d": 0.11, "Am 6d": 0.047, "Am 5f": 1.07, "O 2p": 0.094}}, "ground_state": {"method": "r²SCAN+U", "program": "our DFT code", "energy_above_hull_meV_per_atom": 188, "magnetic_order": "ferrimagnetic"}, "notes_on_the_results": {"notes": ["Within 1.5 eV of the Fermi level the density of states, per eV and atom and averaged over about 0.1 eV, is highest (1.79) at −0.95 eV. It stays above half of that from −1.33 to −0.28 eV. Within 1.5 eV of the Fermi level it is lowest (0.008) at +1.10 eV.", "The remaining notes are on the crystal's structure and ground state.", "The crystal's relaxation began in space group C2/m with 14 atoms in the primitive cell, and didn't keep that symmetry.", "One compound that might be among its lowest competing phases, Co₃Am₄O₁₀ (structure by analogy, space group P2_1/c, with 68 atoms in its primitive cell), went uncalculated, so the energy above the hull may be too low.", "Another structure of this formula, one built by analogy in space group P2_1/c, lies 39 meV per atom below the crystal.", "The lowest calculated mixture of competing phases rests on the fitted energy of Co, with which that metal's compounds are usually off by 0.1 eV for each of its atoms, and seldom by over 0.3. Alloys and other metal-rich compounds of Co are left out in r²SCAN+U, and one of them might lower the mixture.", "The electrons with a U may settle in several states, and this is the lowest that a search found in this cell.", "The crystal comes out as a metal with its U, which suits insulators: a U favours moments, and an order of charges or orbitals that would open a gap can be missed.", "Spin–orbit coupling takes the ground state's density of states at the Fermi level from 0.40 to 0.63 per eV per atom. So large a change may come from a sharp peak, and is then unreliable."]}, "run_times": {"this_property": ["Our DFT code, r²SCAN+U single point with density of states (14 atoms, 300 k-points, 1,782-point k-mesh for the density of states, spin-polarised): 5.1 min on 16 vCPUs (Intel Xeon)."]}}